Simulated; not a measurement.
{"formula": "RbNaNbCl6", "space_group": "P-31c", "property": "orbital make-up of the electronic states", "method": {"name": "r²SCAN+rVV10, with Löwdin's projections of the states", "program": "our DFT code", "known_error": "In our tests on 61 crystals, our DFT code and VASP agreed within 0.05 eV on a centre and 1 point on a share nine times in ten, but another choice of orbitals often changes a share by 10 to 60% of itself, and typically moves a centre by 0.1 eV, or by 0.3 for an early metal's d and 0.7 for a metal's p."}, "notes": ["Our DFT code projects the states on free atoms' orbitals, made orthogonal by Löwdin's method, and our own script averages over energy, so counts and shares are approximate.", "A shell's centre is the mean energy of the middle 80% of its filled states, over all its element's atoms, and its marks are the means around their 10% and 90% points. Its count includes its share of the bonds, so a formally empty shell has one too.", "Energies are from the valence-band top, and states are counted down to −17 eV. A shell may have gaps between its marks, so its centre is a mean and needn't be a level. Weight in a distant band can pull a mark far out, and the centre too.", "The shares of the highest filled and the lowest empty state are means over any states that are degenerate with them. Those within 0.3 eV can differ, since a flatter band nearby can outweigh that state.", "The rest of the states lies in shells that aren't named, such as most elements' outer s, or in no orbital, as between the atoms. Most metals' empty p shells aren't projected on, so their neighbours' counts and shares take in part of that weight.", "These states are calculated without spin–orbit coupling, which would split Rb 4p.", "The remaining notes are on the crystal's structure and ground state.", "Without a U, the gap in r²SCAN+rVV10 of a compound with moments on an open d shell can be several times too narrow.", "r²SCAN+rVV10 can choose the wrong magnetic order, or give one to a crystal that really has none."], "caution": "The crystal's structure or ground state is in some doubt; see the notes after the results.", "structure": {"cell": {"a": 6.83, "c": 13.68}, "sites": [["Rb", "2b", 0, 0, 0], ["Na", "2c", "1/3", "2/3", 0.25], ["Nb", "2d", "2/3", "1/3", 0.25], ["Cl", "12i", 0.0366, 0.3876, 0.6462]], "relaxed_in": "r²SCAN+rVV10", "starting_structure": "a calculated one from the Alexandria database"}, "values": {"filled_shells": {"Rb 4p": {"electrons_per_atom": 6.0, "centre_eV": -10.77, "lower_mark_eV": -10.8, "upper_mark_eV": -10.7}, "Nb 4d": {"electrons_per_atom": 3.5, "centre_eV": null, "lower_mark_eV": null, "upper_mark_eV": -0.1}, "Cl 3p": {"electrons_per_atom": 5.5, "centre_eV": -3.77, "lower_mark_eV": -5.2, "upper_mark_eV": -2.7}}, "shares_within_0.3_eV_of_the_valence_band_top_percent": {"Nb 4d": 68, "Cl 3p": 28, "the rest": 5}, "shares_within_0.3_eV_of_the_conduction_band_bottom_percent": {"Nb 4d": 72, "Cl 3p": 23, "the rest": 5}, "shares_of_the_highest_filled_state_percent": {"Nb 4d": 67, "Cl 3p": 30, "the rest": 3}, "shares_of_the_lowest_empty_state_percent": {"Nb 4d": 73, "Cl 3p": 19, "the rest": 8}, "other_spins_edge_below_the_valence_band_top_eV": 2.59, "other_spins_edge_above_the_conduction_band_bottom_eV": 0.44, "top_and_bottom_have_opposite_spins": false}, "ground_state": {"method": "r²SCAN+rVV10", "program": "our DFT code", "energy_above_hull_meV_per_atom": 57, "magnetic_order": "ferromagnetic", "kind_of_order_is_decided_in_this_method": false}, "notes_on_the_results": {"notes": ["Part of Nb 4d lies far down, among the s bands, which pull its lower mark down to −11.2 eV, and can pull its centre too, which comes out at −4.42 eV, so neither is given as a value.", "The highest energy at which Rb 4p holds most of the states is −10.71 eV, and the next band begins 5.15 eV above that.", "The remaining notes are on the crystal's structure and ground state.", "The magnetic order is undecided, since the lowest states are too close to rank with confidence.", "The gap depends on the order: in r²SCAN+rVV10 and on the same k-points, another state, with opposed spins and no net moment, has a gap that is 0.08 eV wider.", "A distortion to a lower symmetry strains the crystal by up to 0.6% and shifts atoms by up to 0.04 Å, which is averaged out in the structure that is given."]}, "run_times": {"this_property": ["Our DFT code, r²SCAN+rVV10 single point with density of states (18 atoms, 75 k-points, 400-point k-mesh for the density of states, spin-polarised): 2.2 min on 16 vCPUs (Intel Xeon)."]}}